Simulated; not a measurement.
{"formula": "Zr3Cu2Zn3", "space_group": "P-62m", "property": "Bader charges", "method": {"name": "r²SCAN, with Bader's analysis of the density", "program": "our DFT code", "known_error": "In our tests on over 100 crystals, our DFT code's and VASP's mean charges of an element differed by 0.01 e in the median, and by about 0.3 e at most, in perchlorates, where our DFT code's match a calculation with all the electrons."}, "notes": ["A Bader charge is not an oxidation state: in a salt it's usually smaller, and in an alloy it also counts how the atoms share the space.", "Our own script averages the atoms' charges, and gives any maximum of the density on a bond between two like atoms of a non-metal or metalloid to those atoms.", "Electrons between the atoms, as in an electride, count as an atom's unless the density has a maximum there."], "values": {"mean_charges_e": {"Zr": 1.46, "Cu": -1.18, "Zn": -0.67}, "mean_basin_volumes_Å3": {"Zr": 15.4, "Cu": 17.3, "Zn": 18.9}}, "structure": {"cell": {"a": 6.636, "c": 3.606}, "sites": [["Zr", "3f", 0.3964, 0, 0], ["Cu", "2d", "1/3", "2/3", 0.5], ["Zn", "3g", 0.7641, 0, 0.5]], "relaxed_in": "r²SCAN", "starting_structure": "a calculated one from the Alexandria database"}, "ground_state": {"method": "r²SCAN", "program": "our DFT code", "energy_above_hull_meV_per_atom": 102, "magnetic_order": "none"}, "run_times": {"this_property": ["Our DFT code, r²SCAN single point with Bader charges (8 atoms, 896 k-points): 27 s on 4 vCPUs (AMD EPYC)."]}}